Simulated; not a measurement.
{"material": "amorphous In₆₆Al₃₄ oxide", "nominal_atomic_percent": {"Al": 13.6, "In": 26.4, "O": 60.0}, "how_its_cells_were_made": "The learned potential PET-MAD-S 1.6 cooled 6 melts of about 100 atoms (starting temperature 3400 to 3700 K) at 74 to 81 K/ps, with its pressure corrected to DFT's, to 45% of their starting temperature, and then to 300 K in a few ps. VASP, in r²SCAN+rVV10 without spin, then relaxed each glass's atoms and volume at 0 K. Springs kept the hot anions from pairing. So fast a quench leaves more disorder than a real glass has, and the composition may really crystallise or unmix.", "cell": "Number 3 of 6. One cell's values scatter about the glass's.", "atoms_in_the_cell": {"Al": 14, "In": 26, "O": 60}, "structure": {"method": "A learned potential's quench, last relaxed in r²SCAN+rVV10 by our DFT code.", "cubic_cell_side_angstrom": 10.711, "positions_angstrom": {"Al": [[0.96, 0.06, 3.95], [6.95, 10.33, 8.57], [8.16, 8.43, 0.28], [5.56, 8.05, 5.99], [3.17, 2.46, 8.75], [7.62, 1.35, 3.34], [4.56, 5.43, 4.45], [0.62, 3.18, 10.34], [9.7, 9.59, 8.4], [7.69, 7.41, 8.26], [6.6, 0.22, 0.65], [1.08, 4.19, 7.66], [5.2, 5.25, 7.27], [1.62, 10.09, 9.26]], "In": [[2.98, 6.46, 1.83], [0.09, 6.41, 9.92], [9.41, 3.83, 1.65], [0.88, 5.68, 4.43], [8.75, 4.87, 7.14], [2.59, 7.4, 7.77], [3.1, 2.86, 5.41], [3.0, 8.31, 4.51], [9.16, 1.82, 8.79], [7.85, 5.89, 4.11], [6.15, 2.65, 9.41], [6.55, 5.94, 1.04], [3.89, 4.88, 10.17], [1.93, 3.17, 2.48], [0.79, 8.56, 1.47], [6.65, 2.54, 6.04], [10.0, 2.87, 4.71], [9.94, 0.64, 1.01], [4.03, 10.54, 7.41], [6.41, 8.81, 3.14], [4.51, 0.42, 3.82], [8.63, 10.21, 5.56], [5.01, 8.05, 9.68], [10.62, 8.0, 6.06], [5.39, 3.19, 2.19], [3.35, 0.63, 0.84]], "O": [[6.93, 7.57, 4.84], [1.3, 5.84, 8.25], [8.26, 9.03, 9.25], [1.9, 10.01, 0.32], [5.14, 9.32, 4.66], [0.14, 4.71, 0.4], [7.04, 7.13, 9.99], [8.16, 4.15, 5.24], [6.29, 8.61, 7.6], [1.25, 1.99, 0.89], [4.26, 6.29, 8.54], [3.81, 1.02, 5.69], [5.91, 0.79, 7.55], [5.06, 4.0, 5.84], [4.7, 3.75, 8.42], [0.2, 4.16, 3.19], [7.69, 3.13, 7.88], [0.12, 4.3, 6.14], [6.82, 1.7, 1.68], [10.51, 0.09, 9.53], [3.32, 4.43, 1.5], [8.18, 5.29, 2.14], [5.85, 9.9, 10.01], [4.73, 6.42, 5.94], [10.63, 3.27, 8.62], [9.2, 2.05, 2.8], [0.66, 8.88, 8.16], [7.69, 10.33, 3.74], [8.62, 0.18, 7.62], [1.19, 1.83, 4.28], [6.88, 5.9, 7.45], [2.46, 0.8, 8.49], [3.68, 1.94, 2.54], [0.04, 9.97, 5.25], [3.24, 9.05, 8.97], [9.84, 7.88, 0.39], [3.75, 8.69, 6.48], [9.57, 2.46, 0.05], [2.56, 10.11, 3.61], [8.16, 10.11, 0.98], [4.62, 6.68, 0.52], [4.17, 6.95, 3.47], [1.82, 7.14, 0.22], [4.27, 1.83, 10.13], [5.88, 4.09, 0.26], [8.43, 1.57, 5.23], [8.9, 8.55, 6.93], [2.87, 4.58, 4.27], [7.28, 7.76, 1.72], [6.07, 1.95, 4.08], [5.79, 4.94, 3.25], [2.43, 3.19, 7.25], [7.36, 1.05, 9.8], [2.23, 3.64, 9.68], [1.47, 7.32, 3.08], [5.17, 10.35, 1.83], [1.74, 7.11, 5.79], [0.08, 10.25, 2.5], [9.26, 6.4, 8.43], [9.74, 6.59, 4.8]]}}, "density": {"method": "The volume that VASP's r²SCAN+rVV10 gave after the learned potential's quench.", "known_error": "It was 4% from the measured density (root mean square) in 45 oxide glasses and dense films.", "g_per_cm3": 5.84}, "thermal_conductivity": {"method": "Calculated by the harmonic theory of Allen and Feldman, in r²SCAN+rVV10 without spin, by our plane-wave PAW DFT code. That relaxed the cell's atoms again at its volume, to 0.003 eV/Å, and found its force constants by perturbation theory, at 500 eV and Γ. They were interpolated to 4×4×4 wavevectors, with the long-ranged forces of the Born charges. A mode's diffusivity sums its couplings to the others by the heat flux, and we gave that sum's delta function a Gaussian's standard deviation of 1.2 meV, which is four spacings of the lower half of the modes. The modes have Bose–Einstein statistics, and the structure is frozen at every temperature. Anharmonicity, the long free paths of sound waves, any electrons' heat and a film's interfaces are left out.", "known_error": "It usually reads low, and it failed its check on films. For about 55 bulk oxide glasses at room temperature, it gave a median 0.8 of the measured value, and 0.65 to 1.1 for eight in ten. About a quarter of those were measured as diffusivities, which we multiplied by our own heat capacities. For 19 oxide and nitride films the median was 0.8 too, but that range was 0.5 to 1.6, and it predicted the changes between one laboratory's films no better than assuming none. In–Zn and In–Ga–Zn oxides read 0.45 to 0.75, and no oxide of Hf or Zr could be checked. Other temperatures are nearly unchecked, and the cold values can be much lower still, as Si₃N₄'s was at 100 K.", "at_300_k_w_per_m_k": 0.806, "along_x_y_and_z_at_300_k_w_per_m_k": [0.778, 0.807, 0.833], "by_temperature_w_per_m_k": {"100 K": 0.398, "150 K": 0.549, "200 K": 0.663, "250 K": 0.746, "300 K": 0.806, "400 K": 0.88, "500 K": 0.921, "600 K": 0.946}}, "dielectric_response": {"method": "Perturbation theory in r²SCAN+rVV10 by our DFT code, on a shifted 2×2×2 mesh, with the ions' part from the harmonic modes at Γ. One soft mode can dominate that part in a cell.", "known_error": "These weren't themselves checked against measurements. In 356 oxide cells both constants were a median 2% above those of a method in VASP, whose static constant erred by about 25% against measured oxides. That one was 1.6 to 1.8 times too high for five of nine films with much La or Zr, and only 0.4 to 0.6 of the four highest measured constants, those of Nb₂O₅, SrTa₂O₆, LaLuO₃ and a bismuth borate.", "electronic_dielectric_constant": 3.9, "static_dielectric_constant": 15.3, "mean_born_charges_e": {"Al": 2.91, "In": 3.21, "O": -2.07}}, "run_times": ["r²SCAN+rVV10 relaxation, perturbation theory with a field and Allen–Feldman sums in our DFT code (100 atoms): 497 s on 16 vCPUs (AMD EPYC)."]}